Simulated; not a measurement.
{"formula": "FeCoIr", "space_group": "I4mm", "property": "relaxed structure and formation energy", "method": {"name": "r²SCAN", "program": "dft", "known_error": "On magnetic metals in our tests, it missed measured formation enthalpies by 0.08 eV per atom and volumes by 2% on average. Its competing phases and elements may have used any of our builds. Put on one zero, their energies agreed within 0.13 meV per atom in nine of ten, but about one magnetic run in fifty ended in another state."}, "notes": ["A learned potential took the relaxation's first steps, and DFT finished it. No distortion of lower symmetry was looked for, except any that an order of spins or orbitals brings, so the crystal may be unstable against one.", "The values with spin–orbit coupling rest on a further run, with no atom moved and the spins started along c. All the others leave it out.", "The hull is built from a list of measured and predicted phases of these elements, in the same method. Most of those were relaxed by a learned potential and then loosely by DFT, which in a few left the potential's cell as it was.", "In our tests the cohesive energies of 22 transition metals missed by 0.4 eV per atom on average, and a compound carries its elements' errors in proportion.", "The states at the Fermi level are averaged over about 0.1 eV.", "The formation energy is relative to ferromagnetic bcc Fe, ferromagnetic fcc Co (lower in r²SCAN than its usual form) and fcc Ir.", "Our list of phases has no other structure of this formula, so none was compared.", "r²SCAN puts the magnetic metals Cr, Fe and Co too low in energy beside many of their compounds, so one that has been made can seem unstable, most of all where that element is among its competing phases. In our tests, the formation energies of CoSb, Co₂P, Zr₂Co, HfCo₂, FeGe, FeSi and Cr₃Si lay about 0.1 to 0.2 eV per atom above measured ones, but those of Pt's alloys with Cr or Fe (CrPt₃, FePt, FePt₃ and Fe₃Pt) lay about as far below.", "The magnetic orders were compared without spin–orbit coupling, which is strong on Ir, and can change which is lowest.", "r²SCAN can give a metal moments that are too large, or that the real one lacks, and can choose the wrong order."], "caution": "Some of these results are doubtful; see the notes after them.", "values": {"formation_energy_eV_per_atom": -0.114, "energy_above_hull_meV_per_atom": 39, "cohesive_energy_eV_per_atom": 5.62, "band_gap_eV": 0.0, "states_at_fermi_level_per_eV_per_atom": 0.52, "unenhanced_sommerfeld_coefficient_mJ_per_K2_per_mol_of_atoms": 1.22, "density_g_per_cm3": 13.46, "volume_Å3_per_atom": 12.62, "magnetic_order": "ferromagnetic", "kind_of_order_is_decided_in_this_method": true, "net_moment_μB_per_formula_unit": 5.88, "formation_energy_with_spin_orbit_eV_per_atom": -0.112, "band_gap_with_spin_orbit_eV": 0.0, "states_at_fermi_level_with_spin_orbit_per_eV_per_atom": 0.55, "dimensions_of_bonding": 3, "is_polar": true, "nearest_neighbours_Å": {"Fe–Co": 2.45, "Fe–Ir": 2.57}, "neighbours": {"Fe": "4 Co at 2.45 Å, 5 Ir (4 at 2.57 and 1 at 2.95 Å) and 4 Fe at 2.90 Å", "Co": "4 Fe at 2.45 Å, 5 Ir (4 at 2.61 and 1 at 2.89 Å) and 4 Co at 2.90 Å", "Ir": "5 Fe (4 at 2.57 and 1 at 2.95 Å), 5 Co (4 at 2.61 and 1 at 2.89 Å) and 4 Ir at 2.90 Å"}, "lowest_mixture_of_other_formulas": [{"formula": "FeIr7", "space_group": "Fm-3m", "share_of_atoms": 0.381, "formation_energy_eV_per_atom": -0.071, "structure_is_from": "Alexandria"}, {"formula": "Fe3Co4", "space_group": "I4/mmm", "share_of_atoms": 0.333, "formation_energy_eV_per_atom": -0.189, "structure_is_from": "Alexandria"}, {"formula": "FeCo", "space_group": "Pm-3m", "share_of_atoms": 0.286, "formation_energy_eV_per_atom": -0.219, "structure_is_from": "the Materials Project"}], "energy_above_that_mixture_meV_per_atom": 39}, "structure": {"cell": {"a": 2.9, "c": 9.005}, "sites": [["Fe", "2a", 0, 0, 0], ["Co", "2a", 0, 0, 0.3514], ["Ir", "2a", 0, 0, 0.6723]], "relaxed_in": "r²SCAN", "before_relaxation": {"source": "a calculated one from the Alexandria database", "space_group": "Imm2", "cell": {"a": 2.654, "b": 3.614, "c": 7.727}, "sites": [["Fe", "2a", 0, 0, 0], ["Co", "2a", 0, 0, 0.3335], ["Ir", "2a", 0, 0, 0.668]]}}, "notes_on_the_results": {"notes": ["The crystal's relaxation moved far from the starting structure.", "The crystal's relaxation began in space group Imm2 with 3 atoms in the primitive cell, and ended within 0.03 Å of the higher symmetry of space group I4mm."]}, "run_times": {"relaxation_and_ground_state": ["The learned potential PET-OMat, first guess at the structure, which DFT may not use (3 atoms): 8 s on 4 vCPUs (Intel Xeon).", "r²SCAN single point, 21 runs: from 5 s (3 atoms, 1,176 k-points, spin-polarised, light settings) to 30 s (6 atoms, 600 k-points, spin-polarised, light settings) on 4 vCPUs, summing to 5.0 min.", "r²SCAN single point, 3 runs (spin-polarised, light settings): from 11 s (6 atoms, 768 k-points) to 20 s (12 atoms, 400 k-points) on 16 vCPUs (AMD EPYC), summing to 44 s.", "r²SCAN relaxation, 2 runs (3 atoms, spin-polarised): 15 s (972 k-points, 4 steps) and 29 s (1,125 k-points, 12 steps) on 4 vCPUs.", "r²SCAN relaxation, 4 runs (spin-polarised): from 13 s (6 atoms, 480 k-points, 7 steps) to 29 s (3 atoms, 6,561 k-points, 5 steps) on 16 vCPUs (AMD EPYC), summing to 87 s.", "r²SCAN single point with band energies (3 atoms, 6,561 k-points, bands at 544 k-points, spin-polarised): 19 s on 16 vCPUs (Intel Xeon).", "r²SCAN single point with density of states (3 atoms, 4,000 k-points, spin-polarised): 25 s on 4 vCPUs (AMD EPYC).", "r²SCAN+SOC single point with density of states (3 atoms, 4,000 k-points): 22 s on 16 vCPUs (AMD EPYC).", "Together these used 71 vCPU-minutes."]}}